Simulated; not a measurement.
{"material": "CdSe/GaSb on GaSb(110)", "family": "junctions between semiconductors of different families", "design": {"substrate": "GaSb", "face": "110", "first": "CdSe", "second": "GaSb"}, "junction": "CdSe/GaSb on GaSb(110)", "substrate": "GaSb", "face": "110", "method": "VASP. Each layer is strained to the substrate's lattice and relaxed in r²SCAN+rVV10. Its band edges are HSE06's, plus the shift that spin–orbit coupling gives the valence edge in r²SCAN. A superlattice of the two, relaxed in r²SCAN, lines them up. An alloy's conduction edge is the centre of its lowest unfolded valley.", "check_against_measurements": {"summary": "Against 14 measured junctions between families, the barrier for holes missed by 0.38 eV on average and by up to 0.75. Ten have germanium or its tin alloy as one side, six of them from one laboratory, and all ten steps came out too large in size. Only two join a III–V to a II–VI, and both came out about 0.2 eV too small. The other two, with silicon and copper chloride, came out 0.6 eV too small, and silicon-rich layers were left out of these rules after that was seen. Ten were measured on (001), where the offset depends on the interface's make-up, and all were calculated on (110). Barriers for electrons missed by 0.34 on average, their changes were no better than predicting none, and the gaps weren't scored.", "properties": {"barrier for holes": {"bar": "missed, with values 0.38 eV off on average against a bar of 0.34, though its error in a change is 0.17 where predicting no change has 0.49", "least_change_taken_as_resolved": "0.65 eV"}}, "failed": {"barrier for electrons": "an error in a change of 0.34 eV, against a bar of 0.17 and 0.33 for predicting no change"}}, "limits": "The atoms are at rest and the interfaces abrupt. Each layer is taken as coherent and uniform, whether or not it could be grown so. This method's gaps are mostly too small, by up to about 0.3 eV in cubic III–V compounds, 0.5 in cubic II–VI ones and 0.9 in ZnO, so it can close a narrow gap that is really open. Real interfaces between families mix and dope each other, which is left out.", "definition": "A barrier is the step in energy that a carrier meets in passing from the first layer into the second, as the mean of the superlattice's two interfaces. For electrons it is the second layer's conduction edge less the first's, and for holes the first layer's valence edge less the second's.", "barriers_eV": {"HSE06": {"electrons": 0.678, "holes": -1.368}, "HSE06 with spin–orbit coupling": {"electrons": 0.678, "holes": -1.474}}, "alignment_as_calculated": "of type III (a broken gap), with electrons in the first layer and holes in the second, whose edges overlap by 0.08 eV (within the method's error of touching)", "first_layer": {"material": "CdSe", "cell": "four atoms", "unstrained_a_by_Vegards_law_A": 6.115, "mean_strain_in_plane_percent": -0.1, "strain_along_growth_axis_percent": 0.06, "mean_tensile_stress_in_plane_GPa": -0.1, "mean_bond_lengths_A": {"Cd–Se": 2.647}, "band_gap_eV": {"HSE06": 1.505, "HSE06 with spin–orbit coupling": 1.389}, "HSE06_valleys_above_conduction_edge_eV": {"Γ": [0.0], "L": [1.85, 1.85, 1.85, 1.85], "X": [2.47, 2.47, 2.47], "Δ": [2.58, 2.58, 2.57]}, "r2SCAN_splitting_of_top_two_valence_bands_eV": 0.003, "structure_before_relaxing": {"cell_A": [[4.32, 0.0, 0.0], [0.0, 6.109, 0.0], [0.0, 0.0, 4.327]], "symbols": ["Cd", "Se", "Cd", "Se"], "positions_A": [[0.0, 0.0, 1.082], [0.0, 1.527, 3.245], [2.16, 3.054, 3.245], [2.16, 4.582, 1.082]]}, "structure_after_relaxing": {"cell_A": [[4.32, 0.0, 0.0], [0.0, 6.109, 0.0], [0.0, 0.0, 4.327]], "symbols": ["Cd", "Se", "Cd", "Se"], "positions_A": [[0.0, 0.0, 1.082], [0.0, 1.527, 3.245], [2.16, 3.054, 3.245], [2.16, 4.582, 1.082]]}}, "second_layer": {"material": "GaSb", "cell": "four atoms", "unstrained_a_by_Vegards_law_A": 6.109, "mean_strain_in_plane_percent": 0.0, "strain_along_growth_axis_percent": 0.0, "mean_tensile_stress_in_plane_GPa": -0.1, "mean_bond_lengths_A": {"Ga–Sb": 2.645}, "band_gap_eV": {"HSE06": 0.815, "HSE06 with spin–orbit coupling": 0.593}, "HSE06_valleys_above_conduction_edge_eV": {"Γ": [-0.0], "L": [0.19, 0.19, 0.19, 0.19], "Δ": [0.55, 0.55, 0.55], "X": [0.6, 0.6, 0.6]}, "r2SCAN_splitting_of_top_two_valence_bands_eV": 0.0, "structure_before_relaxing": {"cell_A": [[4.32, 0.0, 0.0], [0.0, 6.109, 0.0], [0.0, 0.0, 4.32]], "symbols": ["Ga", "Sb", "Ga", "Sb"], "positions_A": [[0.0, 0.0, 1.08], [0.0, 1.527, 3.24], [2.16, 3.054, 3.24], [2.16, 4.582, 1.08]]}, "structure_after_relaxing": {"cell_A": [[4.32, 0.0, 0.0], [0.0, 6.109, 0.0], [0.0, 0.0, 4.32]], "symbols": ["Ga", "Sb", "Ga", "Sb"], "positions_A": [[0.0, 0.0, 1.08], [0.0, 1.527, 3.24], [2.16, 3.054, 3.24], [2.16, 4.582, 1.08]]}}, "superlattice_before_relaxing": {"cell_A": [[4.32, 0.0, 0.0], [0.0, 6.109, 0.0], [0.0, 0.0, 34.585]], "symbols": ["Cd", "Se", "Cd", "Se", "Cd", "Se", "Cd", "Se", "Cd", "Se", "Cd", "Se", "Cd", "Se", "Cd", "Se", "Ga", "Sb", "Ga", "Sb", "Ga", "Sb", "Ga", "Sb", "Ga", "Sb", "Ga", "Sb", "Ga", "Sb", "Ga", "Sb"], "positions_A": [[0.0, -0.0, 1.082], [0.0, 1.527, 3.245], [2.16, 3.054, 3.245], [2.16, 4.582, 1.082], [0.0, -0.0, 5.408], [0.0, 1.527, 7.571], [2.16, 3.054, 7.571], [2.16, 4.582, 5.408], [0.0, -0.0, 9.735], [0.0, 1.527, 11.898], [2.16, 3.054, 11.898], [2.16, 4.582, 9.735], [0.0, -0.0, 14.061], [0.0, 1.527, 16.224], [2.16, 3.054, 16.224], [2.16, 4.582, 14.061], [0.0, -0.0, 18.386], [0.0, 1.527, 20.546], [2.16, 3.054, 20.546], [2.16, 4.582, 18.386], [0.0, -0.0, 22.706], [0.0, 1.527, 24.866], [2.16, 3.054, 24.866], [2.16, 4.582, 22.706], [0.0, -0.0, 27.025], [0.0, 1.527, 29.185], [2.16, 3.054, 29.185], [2.16, 4.582, 27.025], [0.0, -0.0, 31.345], [0.0, 1.527, 33.505], [2.16, 3.054, 33.505], [2.16, 4.582, 31.345]]}, "superlattice_after_relaxing": {"cell_A": [[4.32, 0.0, 0.0], [0.0, 6.109, 0.0], [0.0, 0.0, 34.585]], "symbols": ["Cd", "Se", "Cd", "Se", "Cd", "Se", "Cd", "Se", "Cd", "Se", "Cd", "Se", "Cd", "Se", "Cd", "Se", "Ga", "Sb", "Ga", "Sb", "Ga", "Sb", "Ga", "Sb", "Ga", "Sb", "Ga", "Sb", "Ga", "Sb", "Ga", "Sb"], "positions_A": [[0.0, -0.097, 1.018], [0.0, 1.312, 3.272], [2.16, 2.835, 3.205], [2.16, 4.418, 1.041], [0.0, -0.209, 5.437], [0.0, 1.32, 7.591], [2.16, 2.854, 7.542], [2.16, 4.368, 5.371], [0.0, -0.201, 9.761], [-0.0, 1.314, 11.933], [2.16, 2.846, 11.866], [2.16, 4.374, 9.712], [-0.0, -0.22, 14.099], [-0.0, 1.362, 16.265], [2.16, 2.957, 16.286], [2.16, 4.366, 14.032], [-0.0, 0.125, 18.415], [-0.0, 1.739, 20.519], [2.16, 3.268, 20.579], [2.16, 4.734, 18.403], [-0.0, 0.203, 22.679], [-0.0, 1.732, 24.845], [2.16, 3.258, 24.894], [2.16, 4.786, 22.736], [-0.0, 0.204, 27.002], [0.0, 1.734, 29.157], [2.16, 3.26, 29.216], [2.16, 4.787, 27.05], [0.0, 0.216, 31.311], [0.0, 1.682, 33.488], [2.16, 3.181, 33.477], [2.16, 4.797, 31.374]]}, "run_times": ["r²SCAN+rVV10 relaxation of a strained layer in VASP, 2 runs (4 atoms): 61 to 118 s each on 16 vCPUs (AMD EPYC, Intel Xeon).", "r²SCAN and HSE06 levels of a strained layer in VASP, 2 runs (4 atoms): 101 to 167 s each on 16 vCPUs (Intel Xeon).", "r²SCAN levels of a strained layer, without and with spin–orbit coupling, in VASP, 2 runs (4 atoms): 48 to 142 s each on 16 vCPUs (AMD EPYC, Intel Xeon).", "r²SCAN relaxation of the superlattice in VASP (32 atoms): 1,202 s on 16 vCPUs (AMD EPYC)."]}